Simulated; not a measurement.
{"formula": "Ca3YSn12", "space_group": "P4/mmm", "property": "Bader charges", "method": {"name": "r²SCAN, with Bader's analysis of the density", "program": "our DFT code", "known_error": "In our tests on over 100 crystals, our DFT code's and VASP's mean charges of an element differed by 0.01 e in the median, and by about 0.3 e at most, in perchlorates, where our DFT code's match a calculation with all the electrons."}, "notes": ["Sites are numbered by element in the order of the structure's list, and are given only where an element's atoms differ by 0.05 e or more.", "A Bader charge is not an oxidation state: in a salt it's usually smaller, and in an alloy it also counts how the atoms share the space.", "Our own script averages the atoms' charges, and gives any maximum of the density on a bond between two like atoms of a non-metal or metalloid to those atoms.", "Electrons between the atoms, as in an electride, count as an atom's unless the density has a maximum there.", "The values leave out spin–orbit coupling.", "The remaining notes are on the crystal's structure and ground state.", "r²SCAN puts grey tin, the reference for Sn, about 0.1 eV per atom too far below white tin, the metal (against the real difference in Mehl et al., arXiv:2010.07168). So a metal's formation energy can be about 0.1 eV too high for each Sn atom, as our fit to measured intermetallics also finds, with a wide scatter. That changes its energy above the hull only where elemental Sn is a competing phase."], "structure": {"cell": {"a": 4.731, "c": 18.868}, "sites": [["Ca", "1a", 0, 0, 0], ["Ca", "2g", 0, 0, 0.252], ["Y", "1b", 0, 0, 0.5], ["Sn", "1c", 0.5, 0.5, 0], ["Sn", "1d", 0.5, 0.5, 0.5], ["Sn", "2h", 0.5, 0.5, 0.2498], ["Sn", "4i", 0, 0.5, 0.1254], ["Sn", "4i", 0, 0.5, 0.3763]], "relaxed_in": "r²SCAN", "starting_structure": "a calculated one from the Alexandria database"}, "values": {"mean_charges_e": {"Ca": 1.33, "Y": 1.56, "Sn": -0.46}, "charges_of_unlike_sites_e": {"Sn1": -0.44, "Sn2": -0.52, "Sn3": -0.44, "Sn4": -0.44, "Sn5": -0.49}, "mean_basin_volumes_Å3": {"Ca": 14.4, "Y": 17.3, "Sn": 30.2}}, "ground_state": {"method": "r²SCAN", "program": "our DFT code", "energy_above_hull_meV_per_atom": 56, "magnetic_order": "none"}, "run_times": {"this_property": ["Our DFT code, r²SCAN single point with Bader charges (16 atoms, 512 k-points): 25 s on 16 vCPUs (AMD EPYC)."]}}